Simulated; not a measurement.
{"formula": "YMg14Ga", "space_group": "P-6m2", "property": "orbital make-up of the electronic states", "method": {"name": "r²SCAN, with Löwdin's projections of the states", "program": "our DFT code", "known_error": "In our tests on 61 crystals, our DFT code and VASP agreed within 0.05 eV on a centre and 1 point on a share nine times in ten, but another choice of orbitals often changes a share by 10 to 60% of itself, and typically moves a centre by 0.1 eV, or by 0.3 for an early metal's d and 0.7 for a metal's p."}, "notes": ["Our DFT code projects the states on free atoms' orbitals, made orthogonal by Löwdin's method, and our own script averages over energy, so counts and shares are approximate.", "A shell's centre is the mean energy of the middle 80% of its filled states, over all its element's atoms, and its marks are the means around their 10% and 90% points. Its count includes its share of the bonds, so a formally empty shell has one too.", "Energies are from the Fermi level, and states are counted down to −17 eV. A shell may have gaps between its marks, so its centre is a mean and needn't be a level. Weight in a distant band can pull a mark far out, and the centre too.", "Densities of states are of both spins, and are converged to about 5%, except beside narrow peaks and in dips. Those at the Fermi level are averaged over about 0.1 eV, so beside a steep edge they take in its tail.", "The d shell of Y is wide enough to take in part of the neighbours' states, so its weight in the filled states and at the Fermi level can be too high."], "caution": "Some of these results are doubtful; see the notes after them.", "values": {"filled_shells": {"Y 4d": {"electrons_per_atom": 3.1, "centre_eV": -1.12, "lower_mark_eV": -3.2, "upper_mark_eV": -0.1}, "Ga 4s": {"electrons_per_atom": 1.8, "centre_eV": -5.99, "lower_mark_eV": -7.6, "upper_mark_eV": -2.2}, "Ga 4p": {"electrons_per_atom": 3.5, "centre_eV": -2.5, "lower_mark_eV": -5.0, "upper_mark_eV": -0.5}}, "states_at_the_fermi_level_per_eV_per_atom": 0.47, "mean_states_per_eV_per_atom_in_ranges_from_the_fermi_level": {"−1.5 to 0 eV": 0.45, "−0.3 to 0 eV": 0.53, "0 to 0.3 eV": 0.41, "0 to 1.5 eV": 0.43}, "shares_at_the_fermi_level_percent": {"Y 4d": 27, "Ga 4p": 9, "Ga 4s": 1, "the rest": 62}, "states_at_the_fermi_level_per_eV_per_atom_of_its_element": {"Y 4d": 2.08, "Ga 4s": 0.071, "Ga 4p": 0.72}}, "structure": {"cell": {"a": 6.424, "c": 10.236}, "sites": [["Y", "1a", 0, 0, 0], ["Mg", "2h", "1/3", "2/3", 0.2392], ["Mg", "3j", 0.5067, 0.4933, 0], ["Mg", "3k", 0.4963, 0.5037, 0.5], ["Mg", "6n", 0.8356, 0.1644, 0.2607], ["Ga", "1b", 0, 0, 0.5]], "relaxed_in": "r²SCAN", "starting_structure": "a calculated one from the Alexandria database"}, "ground_state": {"method": "r²SCAN", "program": "our DFT code", "energy_above_hull_meV_per_atom": 96, "magnetic_order": "none"}, "notes_on_the_results": {"notes": ["Within 1.5 eV of the Fermi level the density of states, per eV and atom and averaged over about 0.1 eV, is highest (0.54) at +0.75 eV. Within 1.5 eV of the Fermi level it is lowest (0.33) at +1.20 eV.", "The rest of the states lies in shells that aren't named, such as most elements' outer s, or in no orbital, as between the atoms. At the Fermi level it is so large that the named shells are a poor description. Most metals' empty p shells aren't projected on, so their neighbours' counts and shares take in part of that weight.", "The remaining notes are on the crystal's structure and ground state.", "Another structure of this formula, one from the Materials Project in space group Amm2, lies 26 meV per atom below the crystal."]}, "run_times": {"this_property": ["Our DFT code, r²SCAN single point with density of states (16 atoms, 196 k-points, 1,008-point k-mesh for the density of states): 58 s on 16 vCPUs (Intel Xeon)."]}}